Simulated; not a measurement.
{"formula": "YPtCuAl2", "space_group": "I4mm", "property": "relaxed structure and formation energy", "method": {"name": "r²SCAN", "program": "dft", "known_error": "On alloys and other crystals with few anions or none in our tests, it missed measured formation enthalpies by 0.05 eV per atom and volumes by 1.5% on average. Its competing phases and elements may have used any of our builds. Put on one zero, their energies agreed within 0.13 meV per atom in nine of ten, but about one magnetic run in fifty ended in another state."}, "notes": ["A learned potential took the relaxation's first steps, and DFT finished it. No distortion of lower symmetry was looked for, except any that an order of spins or orbitals brings, so the crystal may be unstable against one.", "The values with spin–orbit coupling rest on a further run, with no atom moved. All the others leave it out.", "The hull is built from a list of measured and predicted phases of these elements, in the same method. Most of those were relaxed by a learned potential and then loosely by DFT, which in a few left the potential's cell as it was.", "In our tests the cohesive energies of 22 transition metals missed by 0.4 eV per atom on average, and a compound carries its elements' errors in proportion.", "The states at the Fermi level are averaged over about 0.1 eV.", "The formation energy is relative to hcp Y (ferromagnetic in r²SCAN, unlike the real metal; the moments lower that metal by about 40 meV per Y atom), fcc Pt, fcc Cu and fcc Al.", "Our list of phases has no other structure of this formula, so none was compared."], "values": {"formation_energy_eV_per_atom": -0.824, "energy_above_hull_meV_per_atom": 65, "cohesive_energy_eV_per_atom": 5.0, "band_gap_eV": 0.0, "states_at_fermi_level_per_eV_per_atom": 0.53, "unenhanced_sommerfeld_coefficient_mJ_per_K2_per_mol_of_atoms": 1.25, "density_g_per_cm3": 7.51, "volume_Å3_per_atom": 17.75, "magnetic_order": "none", "formation_energy_with_spin_orbit_eV_per_atom": -0.816, "band_gap_with_spin_orbit_eV": 0.0, "states_at_fermi_level_with_spin_orbit_per_eV_per_atom": 0.51, "dimensions_of_bonding": 3, "is_polar": true, "nearest_neighbours_Å": {"Cu–Al": 2.48, "Pt–Al": 2.51, "Y–Cu": 3.09}, "neighbours": {"Y": "4 Cu at 3.09 Å, 4 Pt at 3.15 Å and 8 Al (4 at 3.32 and 4 at 3.46 Å)", "Pt": "4 Al at 2.51 Å, 1 Cu at 2.51 Å and 4 Y at 3.15 Å", "Cu": "4 Al at 2.48 Å, 1 Pt at 2.51 Å and 4 Y at 3.09 Å", "Al": "2 Cu at 2.48 Å, 2 Pt at 2.51 Å, 4 Al at 2.85 Å and 4 Y (2 at 3.32 and 2 at 3.46 Å) [distorted cuboctahedron]"}, "lowest_mixture_of_other_formulas": [{"formula": "YCu6Al5", "space_group": "Fddd", "share_of_atoms": 0.4, "formation_energy_eV_per_atom": -0.411, "structure_is_by_analogy": true}, {"formula": "YPtAl", "space_group": "Pnma", "share_of_atoms": 0.364, "formation_energy_eV_per_atom": -1.241, "structure_is_from": "the Materials Project"}, {"formula": "Y3Pt5Al6", "space_group": "Immm", "share_of_atoms": 0.187, "formation_energy_eV_per_atom": -1.199, "structure_is_from": "our own calculations"}, {"formula": "Y4Pt9Al24", "space_group": "P-1", "share_of_atoms": 0.049, "formation_energy_eV_per_atom": -0.993, "structure_is_by_analogy": true}], "energy_above_that_mixture_meV_per_atom": 65}, "structure": {"cell": {"a": 4.036, "c": 10.899}, "sites": [["Y", "2a", 0, 0, 0], ["Pt", "2a", 0, 0, 0.3786], ["Cu", "2a", 0, 0, 0.6093], ["Al", "4b", 0, 0.5, 0.2419]], "relaxed_in": "r²SCAN", "before_relaxation": {"source": "a calculated one from the Open Quantum Materials Database", "space_group": "I4mm", "cell": {"a": 4.055, "c": 10.911}, "sites": [["Y", "2a", 0, 0, 0], ["Pt", "2a", 0, 0, 0.379], ["Cu", "2a", 0, 0, 0.6103], ["Al", "4b", 0, 0.5, 0.2427]]}}, "notes_on_the_results": {"notes": ["No lower state came from starting with parallel or opposed spins."]}, "run_times": {"relaxation_and_ground_state": ["The learned potential PET-MAD, first guess at the structure, which DFT may not use (5 atoms): 14 s on 4 vCPUs (AMD EPYC).", "r²SCAN single point, 10 runs: from 6 s (5 atoms, 400 k-points, light settings) to 24 s (10 atoms, 200 k-points, spin-polarised, light settings) on 4 vCPUs (AMD EPYC), summing to 1.9 min.", "r²SCAN single point (10 atoms, 288 k-points, spin-polarised, light settings): 14 s on 16 vCPUs (AMD EPYC).", "r²SCAN relaxation (5 atoms, 512 k-points, 6 steps): 15 s on 4 vCPUs (AMD EPYC).", "r²SCAN single point with band energies (5 atoms, 512 k-points, bands at 210 k-points): 21 s on 4 vCPUs (AMD EPYC).", "r²SCAN single point with density of states (5 atoms, 243 k-points, 1,944-point k-mesh for the density of states): 10 s on 4 vCPUs (AMD EPYC).", "r²SCAN+SOC single point with density of states (5 atoms, 243 k-points, 1,944-point k-mesh for the density of states): 12 s on 16 vCPUs (AMD EPYC).", "Together these used 18 vCPU-minutes."]}}